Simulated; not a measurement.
{"formula": "V6Ge2B", "space_group": "P-62m", "property": "orbital make-up of the electronic states", "method": {"name": "r²SCAN, with Löwdin's projections of the states", "program": "our DFT code", "known_error": "In our tests on 61 crystals, our DFT code and VASP agreed within 0.05 eV on a centre and 1 point on a share nine times in ten, but another choice of orbitals often changes a share by 10 to 60% of itself, and typically moves a centre by 0.1 eV, or by 0.3 for an early metal's d and 0.7 for a metal's p."}, "notes": ["Our DFT code projects the states on free atoms' orbitals, made orthogonal by Löwdin's method, and our own script averages over energy, so counts and shares are approximate.", "A shell's centre is the mean energy of the middle 80% of its filled states, over all its element's atoms, and its marks are the means around their 10% and 90% points. Its count includes its share of the bonds, so a formally empty shell has one too.", "Energies are from the Fermi level, and states are counted down to −17 eV. A shell may have gaps between its marks, so its centre is a mean and needn't be a level. Weight in a distant band can pull a mark far out, and the centre too.", "Densities of states are of both spins, and are converged to about 5%, except beside narrow peaks and in dips. Those at the Fermi level are averaged over about 0.1 eV, so beside a steep edge they take in its tail.", "The rest of the states lies in shells that aren't named, such as most elements' outer s, or in no orbital, as between the atoms. Most metals' empty p shells aren't projected on, so their neighbours' counts and shares take in part of that weight."], "caution": "The crystal's structure or ground state is in some doubt; see the notes after the results.", "structure": {"cell": {"a": 6.589, "c": 3.051}, "sites": [["V", "3f", 0.2395, 0, 0], ["V", "3g", 0.6408, 0, 0.5], ["Ge", "2c", "1/3", "2/3", 0], ["B", "1b", 0, 0, 0.5]], "relaxed_in": "r²SCAN", "starting_structure": "a calculated one from the Open Quantum Materials Database"}, "values": {"filled_shells": {"V 3d": {"electrons_per_atom": 4.0, "centre_eV": -1.91, "lower_mark_eV": -4.5, "upper_mark_eV": -0.5}, "Ge 4s": {"electrons_per_atom": 1.4, "centre_eV": -9.66, "lower_mark_eV": -11.1, "upper_mark_eV": -6.0}, "Ge 4p": {"electrons_per_atom": 3.1, "centre_eV": -3.78, "lower_mark_eV": -6.1, "upper_mark_eV": -1.8}, "B 2p": {"electrons_per_atom": 2.7, "centre_eV": -3.41, "lower_mark_eV": -5.1, "upper_mark_eV": -1.8}}, "states_at_the_fermi_level_per_eV_per_atom": 0.58, "mean_states_per_eV_per_atom_in_ranges_from_the_fermi_level": {"−1.5 to 0 eV": 0.85, "−0.3 to 0 eV": 0.51, "0 to 0.3 eV": 0.73, "0 to 1.5 eV": 0.86}, "shares_at_the_fermi_level_percent": {"V 3d": 90, "Ge 4p": 5, "B 2p": 1, "the rest": 4}, "states_at_the_fermi_level_per_eV_per_atom_of_its_element": {"V 3d": 0.78, "Ge 4s": 0.008, "Ge 4p": 0.12, "B 2p": 0.065}}, "ground_state": {"method": "r²SCAN", "program": "our DFT code", "energy_above_hull_meV_per_atom": 49, "magnetic_order": "antiferromagnetic", "kind_of_order_is_decided_in_this_method": false}, "notes_on_the_results": {"notes": ["Within 1.5 eV of the Fermi level the density of states, per eV and atom and averaged over about 0.1 eV, is highest (1.75) at −1.40 eV. It stays above half of that from −1.93 to −1.12 eV, which reaches beyond those 1.5 eV. Within 1.5 eV of the Fermi level it is lowest (0.49) at −0.20 eV.", "The remaining notes are on the crystal's structure and ground state.", "The magnetic order is undecided, since the lowest states are too close to rank with confidence. DFT often gives a metal weak moments that the real one lacks, so this one's may not be real."]}, "run_times": {"this_property": ["Our DFT code, r²SCAN single point with density of states (18 atoms, 216 k-points, 1,260-point k-mesh for the density of states, spin-polarised): 2.3 min on 16 vCPUs (AMD EPYC)."]}}